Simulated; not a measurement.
{"material": "Fm-3m TaN(100) on Fm-3m PrH₂(110)", "family": "joints between two conductors", "design": {"substrate": "PrH2", "film": "TaN Fm-3m", "fit": 1}, "method": "One abrupt interface between two stoichiometric slabs in vacuum, at 0 K, with the film strained to the substrate. Indices are on the axes of each space group's standard setting. Each crystal was relaxed beforehand in r²SCAN+rVV10 in VASP. The learned potential PET-MAD ranked its faces and endings, and with D3 chose the arrangement, and but for magnetic metals and some other magnets set the film's thinning and inner displacements and each slab's far face, which DFT holds as they are. r²SCAN+rVV10 in our DFT code (PAW, 480 eV, dipole correction) relaxed up to 6 Å on each side of the interface, and the same atoms of each slab alone, for up to three pairs of endings. The values are those of the pair with the highest work of separation less the cost of its two cuts, which is the potential's less what the bare slabs gain in DFT.", "check_against_measurements": {"summary": "The works were compared with published values for 30 pairs. The 6 pairs of solid elements, whose values rest on estimated surface energies, were 0.27 J/m² off (root mean square), but the 24 of a metal on a carbide, nitride or boride, mostly measured as liquid drops and then raised by 28% (the median by which the solid metals' calculated surface energies exceed their liquids' measured surface tensions), were 1.3 J/m² too high on average, and their differences hardly beat predicting none (1.15 against 1.26 J/m²). The work functions of 41 faces, nearly all of elements, were 0.31 eV off, and 0.11 eV too low on average. Works between other compounds, and the distance, are unchecked. About a fifth of the library was added after this comparison: most of its magnets, ordered alloys and semimetals, every crystal of over 24 atoms, and those with Pr, Nd or a noble gas.", "properties": {"work of separation": {"bar": "missed, with an error in a change of 1.18 J/m², against a bar of 0.45 and 1.44 for predicting no change", "least_change_taken_as_resolved": "1.45 J/m²"}, "contact potential": {"bar": "missed, with an error in a change of 0.41 eV, against a bar of 0.30 and 0.82 for predicting no change", "least_change_taken_as_resolved": "0.45 eV"}}}, "warnings": ["The 4f electrons of Pr are held in the core, as for a trivalent atom, by pslibrary's PAW files with an added f projector that was set by agreement with VASP.", "Nothing tests how far the two crystals would react in time, or whether this interface could be grown. Other faces, endings or oxygen contents can give very different values."], "caution": "Some of these results are doubtful; see the notes after them.", "substrate": {"formula": "PrH2", "space_group": "Fm-3m", "lattice_lengths_A": [5.542, 5.542, 5.542], "face": "(110)", "cells_in_the_ending": 1, "outer_planes_before_relaxing": "PrH₂, PrH₂ at 2.0 Å", "on_the_relaxed_bare_face": "each element's outermost atom lies at a depth of 0.0 Å for H and 0.2 Å for Pr", "bare_work_function_eV": 1.88}, "film": {"formula": "TaN", "space_group": "Fm-3m", "lattice_lengths_A": [4.389, 4.389, 4.389], "face": "(100)", "cells_in_the_ending": 1, "outer_planes_before_relaxing": "TaN, TaN at 2.2 Å", "on_the_relaxed_bare_face": "each element's outermost atom lies at a depth of 0.0 Å for N and 0.4 Å for Ta", "note": "The lattice lengths are the unstrained crystal's, and the bare levels the strained film's.", "bare_work_function_eV": 3.11}, "fit": "9 cells of TaN(100) on 4 of PrH₂(110), with [01-2] along [1-1-1], in 86.9 Å² and 180 atoms; the film is strained by +3.1% and −2.8% in the plane and +0.2% along its normal", "values": {"work_of_separation_J_per_m2": 1.63, "shortest_distance_across_A": 1.93, "contact_potential_eV": 1.23}, "standard_errors": {}, "definitions": {"work_of_separation_J_per_m2": "The energy to part the interface into two relaxed slabs, with the film still strained.", "shortest_distance_across_A": "The shortest distance between an atom of the substrate and one of the film.", "contact_potential_eV": "The film's work function less the substrate's, on the bare faces that join."}, "search": ["the learned potential PET-MAD, with D3's dispersion, relaxed 32 placings, and has a work of separation of 1.36 J/m² for this one", "PrH₂ ends, before relaxing and in one cell of its face, in PrH₂, PrH₂ at 2.0 Å", "TaN ends, before relaxing and in one cell of its face, in TaN, TaN at 2.2 Å", "the potential has no spin, and was given La in place of Pr"], "other_endings": [], "bonding": "shortest distance across 1.93 Å (Ta–H, the film's atom first); contacts within 1.17 times their covalent radii and 0.7 Å of both atoms' shortest: Ta–H 5.8 per nm² at 1.93–2.04 Å, N–Pr 6.9 per nm² at 2.48–3.04 Å", "structure": {"cell_A": [[7.837, 5.542, 0.0], [-7.837, 5.542, 0.0], [0.0, 0.0, 38.4]], "symbols": "Pr H H Pr H H Pr H H Pr H H Pr H H Pr H H Pr H H Pr H H Pr H H Pr H H Pr H H Pr H H Pr H H Pr H H Pr H H Pr H H Pr H H Pr H H Pr H H Pr H H Pr H H Pr H H Pr H H Pr H H Ta N Ta N Ta N Ta N Ta N Ta N Ta N Ta N Ta N Ta N Ta N Ta N Ta N Ta N Ta N Ta N Ta N Ta N Ta N Ta N Ta N Ta N Ta N Ta N Ta N Ta N Ta N Ta N Ta N Ta N Ta N Ta N Ta N Ta N Ta N Ta N Ta N Ta N Ta N Ta N Ta N Ta N Ta N Ta N Ta N Ta N Ta N Ta N Ta N Ta N Ta N Ta N Ta N Ta N", "substrate_atoms": 72, "positions_from_the_learned_potential_A": [[-1.96, 8.32, 7.37], [-0.0, 9.64, 7.14], [-3.92, 6.98, 7.13], [-3.92, 5.54, 9.16], [-1.97, 6.94, 9.2], [5.87, 4.15, 9.19], [-1.96, 8.31, 11.21], [3.91, 4.19, 11.2], [-0.0, 6.9, 11.2], [-3.92, 5.54, 13.22], [-1.96, 6.94, 13.21], [-1.96, 9.69, 13.21], [-1.96, 8.31, 15.24], [3.89, 4.18, 15.25], [-3.92, 6.9, 15.25], [-3.94, 5.59, 17.34], [-1.92, 6.84, 17.08], [5.92, 4.28, 16.97], [1.96, 2.78, 7.37], [3.91, 4.1, 7.14], [-0.0, 1.44, 7.13], [7.83, 5.54, 9.16], [1.95, 1.39, 9.2], [1.95, 4.15, 9.19], [1.96, 2.77, 11.21], [-0.01, 4.19, 11.2], [-3.92, 6.9, 11.2], [0.0, 0.01, 13.2], [1.96, 1.42, 13.23], [1.96, 4.15, 13.2], [1.95, 2.76, 15.19], [-0.01, 4.19, 15.3], [0.0, 1.37, 15.2], [0.02, 0.08, 17.25], [-5.86, 6.94, 17.15], [1.99, 4.76, 18.19], [1.96, 8.32, 7.37], [-3.92, 4.1, 7.14], [-0.0, 6.98, 7.13], [-0.0, 5.54, 9.16], [1.95, 6.94, 9.2], [1.95, 9.69, 9.19], [1.96, 8.31, 11.21], [-0.01, 9.73, 11.2], [3.91, 6.9, 11.2], [0.0, 5.53, 13.22], [1.95, 6.94, 13.22], [1.95, 9.68, 13.22], [1.97, 8.32, 15.25], [0.0, 9.72, 15.23], [0.0, 6.91, 15.26], [0.0, 5.51, 17.36], [1.96, 6.76, 16.94], [-5.93, 4.2, 17.14], [-1.96, 2.78, 7.37], [-0.0, 4.1, 7.14], [3.92, 6.98, 7.13], [3.91, 5.54, 9.16], [-1.97, 1.39, 9.2], [-1.97, 4.15, 9.19], [-1.96, 2.77, 11.21], [-3.92, 4.19, 11.2], [-0.0, 1.35, 11.2], [3.92, 5.54, 13.2], [-1.96, 1.42, 13.24], [-1.97, 4.16, 13.19], [-1.95, 2.77, 15.2], [-3.91, 4.19, 15.3], [3.93, 6.92, 15.21], [4.0, 5.56, 17.25], [5.88, 6.89, 17.04], [-2.16, 4.32, 18.09], [-4.95, 4.38, 30.92], [-2.77, 4.69, 31.27], [-2.67, 4.62, 28.99], [-4.84, 4.31, 28.75], [-4.91, 4.35, 26.54], [-2.74, 4.67, 26.74], [-2.52, 4.58, 24.56], [-4.67, 4.2, 24.26], [-4.69, 4.27, 22.03], [-2.55, 4.56, 22.33], [-2.45, 4.45, 20.0], [-4.71, 4.25, 19.74], [1.14, 7.46, 30.92], [3.32, 7.77, 31.27], [3.42, 7.7, 28.99], [1.25, 7.39, 28.75], [1.18, 7.43, 26.54], [3.35, 7.75, 26.74], [3.49, 7.58, 24.55], [1.3, 7.31, 24.26], [1.33, 7.29, 22.05], [3.54, 7.6, 22.31], [3.48, 7.7, 20.12], [1.31, 7.28, 19.78], [-0.6, 5.0, 30.92], [1.58, 5.3, 31.27], [1.68, 5.24, 28.99], [-0.49, 4.92, 28.75], [-0.56, 4.97, 26.54], [1.61, 5.28, 26.74], [1.79, 5.17, 24.56], [-0.35, 4.82, 24.27], [-0.4, 4.84, 22.03], [1.73, 5.18, 22.34], [1.89, 5.07, 20.04], [-0.3, 4.85, 19.83], [0.27, 0.69, 30.92], [-5.39, 6.54, 31.27], [-5.28, 6.47, 28.99], [0.38, 0.61, 28.75], [0.31, 0.66, 26.54], [-5.36, 6.52, 26.74], [-5.24, 6.33, 24.55], [0.42, 0.52, 24.26], [0.41, 0.49, 22.04], [-5.25, 6.42, 22.32], [-5.28, 6.4, 20.12], [0.46, 0.49, 19.75], [-1.47, 9.31, 30.92], [0.71, 9.61, 31.27], [0.81, 9.55, 28.99], [-1.36, 9.23, 28.75], [-1.43, 9.28, 26.54], [0.74, 9.6, 26.74], [0.99, 9.49, 24.55], [-1.18, 9.13, 24.27], [-1.23, 9.2, 22.07], [0.97, 9.45, 22.3], [0.98, 9.38, 20.11], [-1.24, 9.19, 19.75], [-3.21, 6.84, 30.92], [-1.03, 7.15, 31.27], [-0.93, 7.08, 28.99], [-3.1, 6.77, 28.75], [-3.17, 6.82, 26.54], [-1.0, 7.13, 26.74], [-0.89, 6.96, 24.54], [-3.08, 6.7, 24.26], [-3.06, 6.65, 22.03], [-0.86, 6.99, 22.3], [-0.91, 7.15, 20.1], [-3.06, 6.66, 19.76], [-2.34, 2.53, 30.92], [-0.16, 2.84, 31.27], [-0.06, 2.77, 28.99], [-2.23, 2.46, 28.75], [-2.3, 2.51, 26.54], [-0.13, 2.82, 26.74], [0.08, 2.67, 24.56], [-2.13, 2.39, 24.3], [-2.12, 2.44, 22.1], [0.08, 2.68, 22.33], [0.06, 2.63, 20.14], [-2.13, 2.33, 19.89], [3.76, 5.61, 30.92], [5.93, 5.92, 31.27], [6.04, 5.85, 28.99], [3.86, 5.54, 28.75], [3.8, 5.59, 26.54], [5.96, 5.9, 26.74], [6.1, 5.74, 24.55], [3.95, 5.44, 24.26], [3.9, 5.43, 22.03], [6.05, 5.82, 22.32], [6.14, 5.75, 20.12], [4.02, 5.45, 19.79], [2.01, 3.15, 30.92], [4.19, 3.46, 31.27], [4.29, 3.39, 28.99], [2.12, 3.08, 28.75], [2.05, 3.12, 26.54], [4.22, 3.44, 26.74], [4.47, 3.32, 24.55], [2.28, 2.99, 24.31], [2.24, 3.06, 22.12], [4.43, 3.29, 22.31], [4.45, 3.23, 20.12], [2.25, 2.93, 19.91]], "relaxed_positions_A": [[-1.96, 8.32, 7.37], [-0.0, 9.64, 7.14], [-3.92, 6.98, 7.13], [-3.92, 5.54, 9.16], [-1.97, 6.94, 9.2], [5.87, 4.15, 9.19], [-1.96, 8.31, 11.21], [3.91, 4.19, 11.2], [-0.0, 6.9, 11.2], [-3.93, 5.54, 13.17], [-1.97, 6.92, 13.12], [-1.96, 9.69, 13.16], [-1.95, 8.33, 15.1], [3.9, 4.11, 15.01], [-3.89, 7.0, 15.04], [-3.77, 5.78, 16.98], [-1.53, 7.0, 17.53], [5.95, 4.34, 16.72], [1.96, 2.78, 7.37], [3.91, 4.1, 7.14], [-0.0, 1.44, 7.13], [7.83, 5.54, 9.16], [1.95, 1.39, 9.2], [1.95, 4.15, 9.19], [1.96, 2.77, 11.21], [-0.01, 4.19, 11.2], [-3.92, 6.9, 11.2], [0.01, 0.01, 13.12], [1.96, 1.43, 13.18], [1.95, 4.12, 13.19], [1.96, 2.75, 15.12], [-0.01, 4.11, 15.08], [-0.02, 1.47, 15.01], [-0.05, 0.09, 16.87], [-5.79, 6.52, 17.61], [1.96, 4.53, 17.73], [1.96, 8.32, 7.37], [-3.92, 4.1, 7.14], [-0.0, 6.98, 7.13], [-0.0, 5.54, 9.16], [1.95, 6.94, 9.2], [1.95, 9.69, 9.19], [1.96, 8.31, 11.21], [-0.01, 9.73, 11.2], [3.91, 6.9, 11.2], [-0.02, 5.54, 13.15], [1.95, 6.96, 13.18], [1.96, 9.69, 13.14], [1.95, 8.28, 15.15], [0.02, 9.68, 15.05], [-0.01, 6.94, 15.13], [0.05, 5.41, 17.0], [1.97, 6.67, 16.72], [-7.07, 3.55, 17.57], [-1.96, 2.78, 7.37], [-0.0, 4.1, 7.14], [3.92, 6.98, 7.13], [3.91, 5.54, 9.16], [-1.97, 1.39, 9.2], [-1.97, 4.15, 9.19], [-1.96, 2.77, 11.21], [-3.92, 4.19, 11.2], [-0.0, 1.35, 11.2], [3.91, 5.55, 13.13], [-1.96, 1.42, 13.19], [-1.97, 4.15, 13.15], [-1.98, 2.8, 15.17], [-3.96, 4.17, 15.21], [3.92, 6.96, 15.07], [3.95, 5.44, 16.92], [5.83, 6.75, 16.84], [-2.22, 4.22, 17.55], [-5.29, 4.3, 30.38], [-3.11, 4.61, 30.74], [-3.01, 4.54, 28.46], [-5.18, 4.23, 28.21], [-5.25, 4.28, 26.01], [-3.08, 4.59, 26.21], [-2.74, 4.38, 24.04], [-4.92, 4.06, 23.75], [-5.04, 4.09, 21.51], [-2.93, 4.45, 21.79], [-2.61, 4.3, 19.54], [-4.94, 4.12, 19.24], [0.8, 7.38, 30.38], [2.98, 7.69, 30.74], [3.08, 7.62, 28.46], [0.91, 7.31, 28.21], [0.84, 7.36, 26.01], [3.01, 7.67, 26.21], [3.38, 7.45, 24.03], [1.2, 7.15, 23.78], [1.09, 7.2, 21.55], [3.33, 7.45, 21.75], [3.27, 7.6, 19.58], [1.12, 7.03, 19.32], [-0.94, 4.92, 30.38], [1.24, 5.23, 30.74], [1.34, 5.16, 28.46], [-0.83, 4.85, 28.21], [-0.9, 4.89, 26.01], [1.27, 5.21, 26.21], [1.61, 5.0, 24.02], [-0.57, 4.67, 23.79], [-0.76, 4.64, 21.59], [1.42, 5.09, 21.82], [1.76, 4.94, 19.63], [-0.47, 4.7, 19.43], [-0.07, 0.61, 30.38], [-5.73, 6.46, 30.74], [-5.62, 6.39, 28.46], [0.04, 0.54, 28.21], [-0.03, 0.58, 26.01], [-5.7, 6.44, 26.21], [-5.33, 6.2, 24.04], [0.33, 0.35, 23.77], [0.26, 0.37, 21.56], [-5.38, 6.29, 21.77], [-5.55, 6.24, 19.56], [0.22, 0.28, 19.33], [-1.81, 9.23, 30.38], [0.37, 9.54, 30.74], [0.47, 9.47, 28.46], [-1.7, 9.16, 28.21], [-1.77, 9.2, 26.01], [0.4, 9.52, 26.21], [0.77, 9.29, 24.06], [-1.41, 8.98, 23.8], [-1.39, 9.04, 21.59], [0.72, 9.33, 21.82], [0.68, 9.14, 19.49], [-1.54, 9.11, 19.41], [-3.55, 6.77, 30.38], [-1.37, 7.07, 30.74], [-1.27, 7.01, 28.46], [-3.44, 6.69, 28.21], [-3.51, 6.74, 26.01], [-1.34, 7.06, 26.21], [-0.97, 6.82, 24.04], [-3.16, 6.53, 23.76], [-3.22, 6.59, 21.52], [-1.02, 6.83, 21.79], [-1.16, 6.95, 19.54], [-3.3, 6.41, 19.34], [-2.68, 2.46, 30.38], [-0.5, 2.76, 30.74], [-0.4, 2.7, 28.46], [-2.57, 2.38, 28.21], [-2.64, 2.43, 26.01], [-0.47, 2.75, 26.21], [-0.1, 2.5, 24.03], [-2.29, 2.22, 23.79], [-2.35, 2.34, 21.61], [-0.08, 2.53, 21.76], [-0.2, 2.49, 19.59], [-2.39, 2.24, 19.33], [3.42, 5.54, 30.38], [5.59, 5.84, 30.74], [5.7, 5.77, 28.46], [3.52, 5.46, 28.21], [3.46, 5.51, 26.01], [5.62, 5.82, 26.21], [5.99, 5.61, 24.04], [3.8, 5.29, 23.8], [3.65, 5.26, 21.62], [5.88, 5.64, 21.75], [5.94, 5.77, 19.65], [3.86, 5.3, 19.43], [1.67, 3.07, 30.38], [3.85, 3.38, 30.74], [3.96, 3.31, 28.46], [1.78, 3.0, 28.21], [1.71, 3.05, 26.01], [3.88, 3.36, 26.21], [4.27, 3.12, 24.05], [2.07, 2.82, 23.85], [2.07, 3.02, 21.7], [4.27, 3.18, 21.77], [4.23, 2.99, 19.57], [2.01, 2.81, 19.55]], "largest_force_eV_per_A": 0.083}, "notes_on_the_results": {"warnings": ["The joined cell has rearranged, moving an atom of H in PrH₂ by 1.4 Å, and another search could end elsewhere."]}, "run_times": ["structure search with the learned potential PET-MAD and D3 (180 atoms): 401 s on 16 vCPUs (AMD EPYC).", "r²SCAN+rVV10 relaxation of a slab in our DFT code, 4 runs (72 to 180 atoms): 77 to 1,290 s each on 16 vCPUs (AMD EPYC, Intel Xeon).", "r²SCAN+rVV10 single point of a slab in our DFT code, 3 runs (72 to 180 atoms): 32 to 453 s each on 16 vCPUs (AMD EPYC, Intel Xeon)."]}